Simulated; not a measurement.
{"formula": "Zn2TiO4", "space_group": "P4_322", "property": "core-level binding energy in X-ray photoemission", "of": {"line": "Zn 2p3/2"}, "method": {"name": "HSE06 without the valence electrons' spin–orbit coupling, with a core electron taken out of one atom in a supercell of 56 atoms, and the valence electrons relaxed (ΔSCF)", "program": "dft", "known_error": "In our tests without moments, this calculation in HSE06 put 15 measured lines of elements past Ti too low by 0.4 to 2.8 eV, so only differences between one element's crystals should be set against measurements."}, "notes": ["The hole leaves the supercell charged. The DFT code adds 0.50 eV for its periodic images, with the electrons' permittivity of 4.8 to 4.9 that it gives in r²SCAN.", "Counted from the valence band's top, an energy tells as much of that top as of the atom's charge, and a spectrum that is counted from the Fermi level would lie higher.", "The sites of Zn are numbered as the structure lists them, and a value without a site is the mean over its atoms.", "The energies are the calculation's own, with no measured line to set their scale. In the supercell, the DFT code's search for a lower state of the electrons was off. Satellites, vibrations and surfaces are left out.", "The remaining notes are on the crystal's structure and ground state.", "The gap in r²SCAN is typically 20 to 30% too narrow, by our tests."], "structure": {"cell": {"a": 6, "c": 8.38}, "sites": [["Zn", "4a", 0, 0.2432, 0], ["Zn", "4c", 0.2533, 0.2533, 0.625], ["Ti", "4b", 0.5, 0.2377, 0], ["O", "8d", 0.0244, 0.2647, 0.2502], ["O", "8d", 0.2651, 0.4845, 0.0168]], "relaxed_in": "r²SCAN", "starting_structure": "a measured one from the Crystallography Open Database"}, "values": {"binding_energy_from_the_valence_band_top_eV": 1016.13, "binding_energy_from_the_valence_band_top_by_site_eV": {"Zn1": 1016.07, "Zn2": 1016.19}, "counted_from": "the valence band's top"}, "ground_state": {"method": "r²SCAN", "program": "dft", "energy_above_hull_meV_per_atom": 12, "magnetic_order": "none"}, "notes_on_the_results": {"notes": ["The same calculation in plain r²SCAN gives a mean of 1022.26 eV. Part of that difference is the core's own, and alike in all of the element's crystals."]}, "run_times": {"this_property": ["HSE06 single point (28 atoms, 18 k-points): 41 s on 16 vCPUs (AMD EPYC).", "r²SCAN DFPT permittivity and Born charges with their ground state (28 atoms, 64 k-points, 64-point k-mesh for the field's response in a reduced basis): 2.9 min on 16 vCPUs (AMD EPYC).", "pydefect, image-charge correction: 2 s on 4 vCPUs (Intel Xeon).", "HSE06 ΔSCF core-level binding energy from a ground state and a spin-polarised core-hole run, 2 runs (56 atoms, 9 k-points): 7.5 to 31 min each on 16 vCPUs.", "r²SCAN single point (28 atoms, 18 k-points): 6 s on 4 vCPUs (AMD EPYC).", "r²SCAN ΔSCF core-level binding energy from a ground state and a spin-polarised core-hole run, 2 runs (56 atoms, 9 k-points): 34 to 78 s each on 16 vCPUs.", "Together these used 12 vCPU-hours."]}}